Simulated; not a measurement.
{"series": "Ions by the loss of X from SiFBrX2, in the gas", "what_changes": "the ligand X", "about": "These values are gathered from the members' own records, and the series may have further members that aren't given here. A pair of members is compared in the methods that have both. The methods disagree on it if two put it in opposite orders, each by more than any stated margin, and it's otherwise too close to tell if one is within that margin. Signs are counted likewise. A percentage is null where the mean size is within the margin. Agreement between methods doesn't show that they're right.", "quantities": [{"quantity": "the threshold at 0 K of dissociative attachment, with the electron on what is lost, in eV", "methods_and_checks": ["A threshold is the least energy that an electron has to bring for the parts at rest, with no barrier or resonance calculated, and a negative one means that the step gives out energy. Single points in PySCF, in a triple-zeta basis with diffuse functions (quadruple zeta for CCSD(T)), on ωB97X-D3(BJ) structures, with a shared spin–orbit shift and, unless the value is vertical, zero-point energy. A member may never have been made. Each ion has the lowest form that any start reached. Other isomers weren't searched for, and may lie lower. Thresholds of attachment aren't checked against measurements."], "members": [{"member": "e⁻ + SiH2FBr → SiHFBr + H⁻ (X = H)", "ωB97M-V": 3.19, "PBE0-D3(BJ)": 3.14, "r²SCAN-D4": 3.05, "B2GP-PLYP-D3(BJ)": 3.34, "CCSD(T)": 3.25}, {"member": "e⁻ + SiFCl2Br → SiFClBr + Cl⁻ (X = Cl)", "ωB97M-V": 1.22, "PBE0-D3(BJ)": 1.1, "r²SCAN-D4": 1.04, "B2GP-PLYP-D3(BJ)": 1.15, "CCSD(T)": 1.23}, {"member": "e⁻ + SiFBrI2 → SiFBrI + I⁻ (X = I)", "ωB97M-V": 0.1, "PBE0-D3(BJ)": 0.04, "r²SCAN-D4": -0.07, "B2GP-PLYP-D3(BJ)": 0.11, "CCSD(T)": 0.07}], "agreement": {"margin": 0.05, "all methods": {"on_each_member's_sign": {"agree": 2, "disagree": 1}, "on_each_pair's_order": {"agree": 3, "disagree": 0}}, "PBE0-D3(BJ) against ωB97M-V": {"on_each_member's_sign": {"agree": 2, "disagree": 0, "too_close_to_tell": 1}, "on_each_pair's_order": {"agree": 3, "disagree": 0}, "mean_difference": -0.0767, "mean_absolute_difference_as_percent_of_the_mean_size": 5.1, "mean_absolute_difference_in_changes_between_members_as_percent_of_their_mean_size": 2.3}, "r²SCAN-D4 against ωB97M-V": {"on_each_member's_sign": {"agree": 2, "disagree": 1}, "on_each_pair's_order": {"agree": 3, "disagree": 0}, "mean_difference": -0.163, "mean_absolute_difference_as_percent_of_the_mean_size": 10.9, "mean_absolute_difference_in_changes_between_members_as_percent_of_their_mean_size": 1.3}, "B2GP-PLYP-D3(BJ) against ωB97M-V": {"on_each_member's_sign": {"agree": 3, "disagree": 0}, "on_each_pair's_order": {"agree": 3, "disagree": 0}, "mean_difference": 0.03, "mean_absolute_difference_as_percent_of_the_mean_size": 5.1, "mean_absolute_difference_in_changes_between_members_as_percent_of_their_mean_size": 7.1}, "CCSD(T) against ωB97M-V": {"on_each_member's_sign": {"agree": 3, "disagree": 0}, "on_each_pair's_order": {"agree": 3, "disagree": 0}, "mean_difference": 0.0133, "mean_absolute_difference_as_percent_of_the_mean_size": 2.2, "mean_absolute_difference_in_changes_between_members_as_percent_of_their_mean_size": 2.9}}}, {"quantity": "the threshold at 0 K of dissociative ionisation, in eV", "methods_and_checks": ["A threshold is the least energy that an electron has to bring for the parts at rest, with no barrier or resonance calculated, and a negative one means that the step gives out energy. Single points in PySCF, in a triple-zeta basis with diffuse functions (quadruple zeta for CCSD(T)), on ωB97X-D3(BJ) structures, with a shared spin–orbit shift and, unless the value is vertical, zero-point energy. A member may never have been made. Each ion has the lowest form that any start reached. Other isomers weren't searched for, and may lie lower. The check that follows covers only the members that are marked as within it. On 16 measured thresholds of dissociative ionisation (of halomethanes, three hydrides and three carbonyls), ωB97M-V is off by a mean of 0.25 eV (2.1%), which passes the limit of 3% that was set beforehand, as do its trends."], "members": [{"member": "e⁻ + SiH2FBr → SiHFBr⁺ + H + 2 e⁻ (X = H)", "ωB97M-V": 11.77, "PBE0-D3(BJ)": 11.75, "r²SCAN-D4": 11.79, "B2GP-PLYP-D3(BJ)": 11.74, "CCSD(T)": 11.86}, {"member": "e⁻ + SiFCl2Br → SiFClBr⁺ + Cl + 2 e⁻ (X = Cl)", "ωB97M-V": 12.74, "PBE0-D3(BJ)": 12.75, "r²SCAN-D4": 12.77, "B2GP-PLYP-D3(BJ)": 12.66, "CCSD(T)": 12.75}, {"member": "e⁻ + SiFBrI2 → SiFBrI⁺ + I + 2 e⁻ (X = I)", "ωB97M-V": 10.69, "PBE0-D3(BJ)": 10.83, "r²SCAN-D4": 10.77, "B2GP-PLYP-D3(BJ)": 10.71, "CCSD(T)": 10.69}], "agreement": {"margin": 0.05, "all methods": {"on_each_member's_sign": {"agree": 3, "disagree": 0}, "on_each_pair's_order": {"agree": 3, "disagree": 0}}, "PBE0-D3(BJ) against ωB97M-V": {"on_each_member's_sign": {"agree": 3, "disagree": 0}, "on_each_pair's_order": {"agree": 3, "disagree": 0}, "mean_difference": 0.0433, "mean_absolute_difference_as_percent_of_the_mean_size": 0.5, "mean_absolute_difference_in_changes_between_members_as_percent_of_their_mean_size": 7.8}, "r²SCAN-D4 against ωB97M-V": {"on_each_member's_sign": {"agree": 3, "disagree": 0}, "on_each_pair's_order": {"agree": 3, "disagree": 0}, "mean_difference": 0.0433, "mean_absolute_difference_as_percent_of_the_mean_size": 0.4, "mean_absolute_difference_in_changes_between_members_as_percent_of_their_mean_size": 2.9}, "B2GP-PLYP-D3(BJ) against ωB97M-V": {"on_each_member's_sign": {"agree": 3, "disagree": 0}, "on_each_pair's_order": {"agree": 3, "disagree": 0}, "mean_difference": -0.03, "mean_absolute_difference_as_percent_of_the_mean_size": 0.4, "mean_absolute_difference_in_changes_between_members_as_percent_of_their_mean_size": 4.9}, "CCSD(T) against ωB97M-V": {"on_each_member's_sign": {"agree": 3, "disagree": 0}, "on_each_pair's_order": {"agree": 3, "disagree": 0}, "mean_difference": 0.0333, "mean_absolute_difference_as_percent_of_the_mean_size": 0.3, "mean_absolute_difference_in_changes_between_members_as_percent_of_their_mean_size": 4.4}}}, {"quantity": "the threshold at 0 K of dissociative attachment, with the electron on what remains, in eV", "methods_and_checks": ["A threshold is the least energy that an electron has to bring for the parts at rest, with no barrier or resonance calculated, and a negative one means that the step gives out energy. Single points in PySCF, in a triple-zeta basis with diffuse functions (quadruple zeta for CCSD(T)), on ωB97X-D3(BJ) structures, with a shared spin–orbit shift and, unless the value is vertical, zero-point energy. A member may never have been made. Each ion has the lowest form that any start reached. Other isomers weren't searched for, and may lie lower. Thresholds of attachment aren't checked against measurements."], "members": [{"member": "e⁻ + SiH2FBr → SiHFBr⁻ + H (X = H)", "ωB97M-V": 1.65, "PBE0-D3(BJ)": 1.63, "r²SCAN-D4": 1.73, "B2GP-PLYP-D3(BJ)": 1.74, "CCSD(T)": 1.75}, {"member": "e⁻ + SiFCl2Br → SiFClBr⁻ + Cl (X = Cl)", "ωB97M-V": 1.8, "PBE0-D3(BJ)": 1.85, "r²SCAN-D4": 1.95, "B2GP-PLYP-D3(BJ)": 1.85, "CCSD(T)": 1.87}, {"member": "e⁻ + SiFBrI2 → SiFBrI⁻ + I (X = I)", "ωB97M-V": -0.14, "PBE0-D3(BJ)": 0.08, "r²SCAN-D4": 0.09, "B2GP-PLYP-D3(BJ)": 0.06, "CCSD(T)": -0.04}], "agreement": {"margin": 0.05, "all methods": {"on_each_member's_sign": {"agree": 2, "disagree": 1}, "on_each_pair's_order": {"agree": 3, "disagree": 0}}, "PBE0-D3(BJ) against ωB97M-V": {"on_each_member's_sign": {"agree": 2, "disagree": 1}, "on_each_pair's_order": {"agree": 3, "disagree": 0}, "mean_difference": 0.0833, "mean_absolute_difference_as_percent_of_the_mean_size": 8.1, "mean_absolute_difference_in_changes_between_members_as_percent_of_their_mean_size": 12.4}, "r²SCAN-D4 against ωB97M-V": {"on_each_member's_sign": {"agree": 2, "disagree": 1}, "on_each_pair's_order": {"agree": 3, "disagree": 0}, "mean_difference": 0.153, "mean_absolute_difference_as_percent_of_the_mean_size": 12.8, "mean_absolute_difference_in_changes_between_members_as_percent_of_their_mean_size": 7.7}, "B2GP-PLYP-D3(BJ) against ωB97M-V": {"on_each_member's_sign": {"agree": 2, "disagree": 1}, "on_each_pair's_order": {"agree": 3, "disagree": 0}, "mean_difference": 0.113, "mean_absolute_difference_as_percent_of_the_mean_size": 9.5, "mean_absolute_difference_in_changes_between_members_as_percent_of_their_mean_size": 7.7}, "CCSD(T) against ωB97M-V": {"on_each_member's_sign": {"agree": 2, "disagree": 0, "too_close_to_tell": 1}, "on_each_pair's_order": {"agree": 3, "disagree": 0}, "mean_difference": 0.09, "mean_absolute_difference_as_percent_of_the_mean_size": 7.5, "mean_absolute_difference_in_changes_between_members_as_percent_of_their_mean_size": 1.5}}}]}